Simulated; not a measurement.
{"material": "KNbO₃/Sr₀.₅Pb₀.₅TiO₃ on KTaO₃(001)", "family": "junctions of perovskite oxides", "design": {"substrate": "KTaO3", "face": "001", "first": "KNbO3", "second": "Sr0.5Pb0.5TiO3"}, "junction": "KNbO₃/Sr₀.₅Pb₀.₅TiO₃ on KTaO₃(001)", "structure": "perovskite", "substrate": "KTaO₃", "face": "(001)", "method": {"program": "dft", "version": "0.2.0 for most permittivities and relaxations of superlattices", "settings": "PAW at 520 eV. Each layer is relaxed in r²SCAN as a strained bulk crystal. Its band edges are those of a dielectric-dependent hybrid, which is PBE0 with its share of exact exchange set once to the inverse of the layer's electronic permittivity in r²SCAN. r²SCAN adds the shifts from a finer k-mesh and from spin–orbit coupling. The potentials at the atoms of an r²SCAN superlattice line up the two layers, whose middles are held while the interfaces relax, and the barriers are the mean of its two interfaces'."}, "check_against_measurements": {"summary": "The barrier for holes was compared with five measured junctions (Schafranek et al., 2011; Treske et al., 2015; Baniecki et al., 2017; Kim et al., 2019; Hoffmann et al., 2026), which are too few for a verdict. Two of the five are photoemission values that their authors think 0.3 and 0.4 eV too small, and two more junctions were left out since laboratories disagree. Its mean error was 0.58 eV in a value, more than the measured values' mean size of 0.34 eV, and 0.43 eV in a change between two junctions, which beats predicting no change (0.73 eV) only through one of the five. Two barriers calculated as 1.1 eV were measured as 0.16 and 0.30 eV, and one calculated as −0.54 eV as 0.15 eV. HSE06, which hadn't been chosen beforehand, did better on the same five, with 0.37 eV in a value and 0.16 eV in a change. The barrier for electrons did worse than predicting no change, with a mean error of 1.2 eV on six junctions, whose values were derived from valence offsets and gaps, or from tunnelling fits that their authors call underestimates (Kim et al., 2017 and 2019; Cho et al., 2021). Alloys and the gaps are unchecked.", "properties": {"barrier for holes": {"bar": "missed, with too few cases, an error in a change of 0.43 eV, against a bar of 0.35 and 0.73 for predicting no change, and an error in a value of 0.58 eV, against a bar of 0.17", "least_change_taken_as_resolved": "0.75 eV"}}, "failed": {"barrier for electrons": "an error in a change of 0.83 eV, against a bar of 0.13 and 0.27 for predicting no change"}}, "warnings": "An alloy is one small ordered cell, the interfaces are undoped, and the atoms don't vibrate. Whether a layer could be grown, or would relax its strain, separate or take another structure, is untested. Each bulk layer keeps a centre of inversion, so a ferroelectric is calculated unpolarised. The superlattice's free planes can polarise. In five junctions with a titanate, barring their moves in the plane changed the r²SCAN line-up by up to 0.05 eV. Relaxed in the DFT code's r²SCAN, eleven alloys' lattice constants lay from 0.1% below to 0.8% above the interpolated ones, so an alloy's strains can be out by that much. Two B cations in equal amounts are in rock-salt order, whose gap may be far from a random alloy's. The layers share an AO plane at one interface and a BO₂ plane at the other, and the barriers are the mean of the two. Those planes leave no charge even where the cations' valences differ, so any electron gas is left out.", "definitions": "The barrier for electrons is the second layer's conduction edge less the first's, and that for holes is the first's valence edge less the second's. Of the four methods, the last is the result, and the only one that the check against measurements speaks of. The substrate only sets the lattice in the plane. Strain is positive under tension, against a lattice that in an alloy is interpolated linearly between calculated ones.", "barriers_from_the_first_layer_into_the_second_eV": {"r²SCAN": {"electrons": 0.478, "holes": -0.568}, "HSE06": {"electrons": 0.707, "holes": -0.854}, "dielectric-dependent hybrid": {"electrons": 0.565, "holes": -0.865}, "that hybrid with spin–orbit coupling": {"electrons": 0.585, "holes": -0.869}}, "calculated_alignment": "staggered (type II)", "layers": [{"material": "KNbO₃", "is_an_ordered_model_of_an_alloy": false, "strains_along_the_cell_vectors_in_the_plane_percent": [-0.16, -0.16], "principal_strains_in_the_plane_percent": [-0.16, -0.16], "strain_along_the_growth_percent": 0.06, "mean_bonds_A": {"Nb–O": 1.996}, "mean_B_O_B_angles_degrees": {"in the plane": 180.0, "across the plane": 180.0}, "electronic_permittivity_r2scan": 5.73, "share_of_exact_exchange": 0.175, "orbitals_of_the_edges_r2scan": {"valence": {"O 2p": 1.0}, "conduction": {"Nb 4d": 1.0}}, "gap_eV": {"r²SCAN": 1.952, "HSE06": 2.834, "dielectric-dependent hybrid": 2.947, "that hybrid with spin–orbit coupling": 2.902}, "structure_before_relaxing_A": {"symbols": ["O", "O", "O", "O", "O", "O", "O", "O", "O", "O", "O", "O", "Nb", "Nb", "Nb", "Nb", "K", "K", "K", "K"], "cell": [[5.643, 0.0, 0.0], [0.0, 5.643, 0.0], [0.0, 0.0, 7.999645]], "positions": [[1.269675, 1.551825, -0.20002], [4.091175, 1.269675, 0.20002], [1.551825, 4.373325, -0.20002], [4.373325, 4.091175, 0.20002], [0.28211, 0.0, 1.999911], [2.53939, 2.8215, 1.999911], [1.269675, 1.551825, 4.199842], [4.091175, 1.269675, 3.799803], [1.551825, 4.373325, 4.199842], [4.373325, 4.091175, 3.799803], [-0.28211, 0.0, 5.999734], [3.10361, 2.8215, 5.999734], [0.0, 0.0, 0.0], [2.8215, 2.8215, 0.0], [0.0, 0.0, 3.999823], [2.8215, 2.8215, 3.999823], [2.8215, 0.0, 1.999911], [0.0, 2.8215, 1.999911], [2.8215, 0.0, 5.999734], [0.0, 2.8215, 5.999734]]}, "structure_after_relaxing_A": {"symbols": ["O", "O", "O", "O", "O", "O", "O", "O", "O", "O", "O", "O", "Nb", "Nb", "Nb", "Nb", "K", "K", "K", "K"], "cell": [[5.643, 0.0, 0.0], [0.0, 5.643, 0.0], [0.0, 0.0, 7.997081]], "positions": [[1.410723, 1.410778, 7.997016], [4.232223, 1.410722, 6.5e-05], [1.410777, 4.232278, 7.997016], [4.232277, 4.232222, 6.5e-05], [0.000109, 3e-06, 1.99927], [2.821391, 2.821503, 1.99927], [1.410723, 1.410778, 3.998606], [4.232223, 1.410722, 3.998476], [1.410777, 4.232278, 3.998606], [4.232277, 4.232222, 3.998476], [5.642891, -3e-06, 5.997811], [2.821609, 2.821497, 5.997811], [0.0, 0.0, 0.0], [2.8215, 2.8215, 0.0], [0.0, 0.0, 3.998541], [2.8215, 2.8215, 3.998541], [2.821574, 6e-06, 1.99927], [-7.4e-05, 2.821506, 1.99927], [2.821426, -6e-06, 5.997811], [7.4e-05, 2.821494, 5.997811]]}}, {"material": "Sr₀.₅Pb₀.₅TiO₃", "is_an_ordered_model_of_an_alloy": true, "strains_along_the_cell_vectors_in_the_plane_percent": [1.79, 1.79], "principal_strains_in_the_plane_percent": [1.79, 1.79], "strain_along_the_growth_percent": -1.26, "mean_bonds_A": {"Ti–O": 1.979}, "mean_B_O_B_angles_degrees": {"in the plane": 173.8, "across the plane": 171.5}, "electronic_permittivity_r2scan": 6.56, "share_of_exact_exchange": 0.152, "orbitals_of_the_edges_r2scan": {"valence": {"O 2p": 0.749, "Pb 6s": 0.248}, "conduction": {"O 2p": 0.006, "Ti 3d": 0.993}}, "gap_eV": {"r²SCAN": 1.862, "HSE06": 2.687, "dielectric-dependent hybrid": 2.646, "that hybrid with spin–orbit coupling": 2.618}, "structure_before_relaxing_A": {"symbols": ["O", "O", "O", "O", "O", "O", "O", "O", "O", "O", "O", "O", "Ti", "Ti", "Ti", "Ti", "Sr", "Pb", "Sr", "Pb"], "cell": [[5.643, 0.0, 0.0], [0.0, 5.643, 0.0], [0.0, 0.0, 7.757182]], "positions": [[1.269675, 1.551825, -0.193939], [4.091175, 1.269675, 0.193939], [1.551825, 4.373325, -0.193939], [4.373325, 4.091175, 0.193939], [0.282136, 0.0, 1.939295], [2.539364, 2.8215, 1.939295], [1.269675, 1.551825, 4.07253], [4.091175, 1.269675, 3.684651], [1.551825, 4.373325, 4.07253], [4.373325, 4.091175, 3.684651], [-0.282136, 0.0, 5.817886], [3.103636, 2.8215, 5.817886], [0.0, 0.0, 0.0], [2.8215, 2.8215, 0.0], [0.0, 0.0, 3.878591], [2.8215, 2.8215, 3.878591], [2.8215, 0.0, 1.939295], [0.0, 2.8215, 1.939295], [2.8215, 0.0, 5.817886], [0.0, 2.8215, 5.817886]]}, "structure_after_relaxing_A": {"symbols": ["O", "O", "O", "O", "O", "O", "O", "O", "O", "O", "O", "O", "Ti", "Ti", "Ti", "Ti", "Sr", "Pb", "Sr", "Pb"], "cell": [[5.643, 0.0, 0.0], [0.0, 5.643, 0.0], [0.0, 0.0, 7.741387]], "positions": [[1.424603, 1.39687, 7.629526], [4.214669, 1.393126, 0.099387], [1.428331, 4.249874, 7.642], [4.218397, 4.24613, 0.111861], [0.151615, 0.008432, 1.935347], [2.684405, 2.812428, 1.935347], [1.424603, 1.39687, 3.982554], [4.214669, 1.393126, 3.771306], [1.428331, 4.249874, 3.97008], [4.218397, 4.24613, 3.758833], [5.491385, -0.008432, 5.80604], [2.958595, 2.830572, 5.80604], [0.0, 0.0, -0.0], [2.8215, 2.8215, 0.0], [0.0, 0.0, 3.870693], [2.8215, 2.8215, 3.870693], [2.808075, 0.000904, 1.935347], [-0.037243, 2.822831, 1.935347], [2.834925, -0.000904, 5.80604], [0.037243, 2.820169, 5.80604]]}}], "superlattice": {"thicknesses_A": {"KNbO₃": 22.0, "Sr₀.₅Pb₀.₅TiO₃": 25.2}, "atoms_held": [1, 3, 6, 8, 11, 14, 17, 20, 23, 26, 29, 31, 34, 36, 39, 42, 45, 48, 51, 53, 56, 59, 63, 66, 70, 73, 76, 79, 82, 85, 89, 92, 95, 98, 102, 105, 108, 111, 115, 118], "structure_before_relaxing_A": {"symbols": ["O", "O", "O", "O", "O", "O", "O", "O", "O", "O", "O", "O", "O", "O", "O", "O", "O", "O", "O", "O", "O", "O", "O", "O", "O", "O", "O", "O", "O", "O", "O", "O", "O", "Nb", "Nb", "Nb", "Nb", "Nb", "Nb", "Nb", "Nb", "Nb", "Nb", "Nb", "K", "K", "K", "K", "K", "K", "K", "K", "K", "K", "K", "O", "O", "O", "O", "O", "O", "O", "O", "O", "O", "O", "O", "O", "O", "O", "O", "O", "O", "O", "O", "O", "O", "O", "O", "O", "O", "O", "O", "O", "O", "O", "O", "O", "O", "O", "O", "O", "O", "O", "Ti", "Ti", "Ti", "Ti", "Ti", "Ti", "Ti", "Ti", "Ti", "Ti", "Ti", "Ti", "Ti", "Sr", "Sr", "Sr", "Pb", "Pb", "Pb", "Sr", "Sr", "Sr", "Sr", "Pb", "Pb", "Pb"], "cell": [[5.643, 0.0, 0.0], [0.0, 5.643, 0.0], [0.0, 0.0, 47.15148]], "positions": [[1.410723, 1.410778, 47.151415], [1.410723, 1.410778, 7.997016], [1.410723, 1.410778, 15.994097], [4.232223, 1.410722, 7.997146], [4.232223, 1.410722, 15.994227], [1.410777, 4.232278, 47.151415], [1.410777, 4.232278, 7.997016], [1.410777, 4.232278, 15.994097], [4.232277, 4.232222, 7.997146], [4.232277, 4.232222, 15.994227], [0.000109, 3e-06, 1.99927], [0.000109, 3e-06, 9.996351], [0.000109, 3e-06, 17.993432], [2.821391, 2.821503, 1.99927], [2.821391, 2.821503, 9.996351], [2.821391, 2.821503, 17.993432], [1.410723, 1.410778, 3.998606], [1.410723, 1.410778, 11.995687], [1.410723, 1.410778, 19.992768], [4.232223, 1.410722, 3.998476], [4.232223, 1.410722, 11.995557], [4.232223, 1.410722, 19.992638], [1.410777, 4.232278, 3.998606], [1.410777, 4.232278, 11.995687], [1.410777, 4.232278, 19.992768], [4.232277, 4.232222, 3.998476], [4.232277, 4.232222, 11.995557], [4.232277, 4.232222, 19.992638], [5.642891, 5.642997, 5.997811], [5.642891, 5.642997, 13.994892], [2.821609, 2.821497, 5.997811], [2.821609, 2.821497, 13.994892], [2.821609, 2.821497, 21.991973], [-0.0, -0.0, -0.0], [-0.0, -0.0, 7.997081], [-0.0, -0.0, 15.994162], [2.8215, 2.8215, 7.997081], [2.8215, 2.8215, 15.994162], [-0.0, -0.0, 3.998541], [-0.0, -0.0, 11.995622], [-0.0, -0.0, 19.992703], [2.8215, 2.8215, 3.998541], [2.8215, 2.8215, 11.995622], [2.8215, 2.8215, 19.992703], [2.821574, 6e-06, 1.99927], [2.821574, 6e-06, 9.996351], [2.821574, 6e-06, 17.993432], [5.642926, 2.821506, 1.99927], [5.642926, 2.821506, 9.996351], [5.642926, 2.821506, 17.993432], [2.821426, 5.642994, 5.997811], [2.821426, 5.642994, 13.994892], [7.4e-05, 2.821494, 5.997811], [7.4e-05, 2.821494, 13.994892], [7.4e-05, 2.821494, 21.991973], [1.424603, 1.39687, 23.815459], [1.424603, 1.39687, 31.556846], [1.424603, 1.39687, 39.298233], [4.214669, 1.393126, 24.026707], [4.214669, 1.393126, 31.768094], [4.214669, 1.393126, 39.509481], [4.214669, 1.393126, 0.099387], [1.428331, 4.249874, 23.827933], [1.428331, 4.249874, 31.56932], [1.428331, 4.249874, 39.310707], [4.218397, 4.24613, 24.039181], [4.218397, 4.24613, 31.780568], [4.218397, 4.24613, 39.521955], [4.218397, 4.24613, 0.111861], [0.151615, 0.008432, 25.862667], [0.151615, 0.008432, 33.604054], [0.151615, 0.008432, 41.345441], [2.684405, 2.812428, 25.862667], [2.684405, 2.812428, 33.604054], [2.684405, 2.812428, 41.345441], [1.424603, 1.39687, 27.909874], [1.424603, 1.39687, 35.651261], [1.424603, 1.39687, 43.392648], [4.214669, 1.393126, 27.698626], [4.214669, 1.393126, 35.440013], [4.214669, 1.393126, 43.1814], [1.428331, 4.249874, 27.8974], [1.428331, 4.249874, 35.638787], [1.428331, 4.249874, 43.380174], [4.218397, 4.24613, 27.686153], [4.218397, 4.24613, 35.42754], [4.218397, 4.24613, 43.168927], [5.491385, 5.634568, 21.991973], [5.491385, 5.634568, 29.73336], [5.491385, 5.634568, 37.474747], [5.491385, 5.634568, 45.216134], [2.958595, 2.830572, 29.73336], [2.958595, 2.830572, 37.474747], [2.958595, 2.830572, 45.216134], [-0.0, -0.0, 23.92732], [-0.0, -0.0, 31.668707], [-0.0, -0.0, 39.410094], [2.8215, 2.8215, 23.92732], [2.8215, 2.8215, 31.668707], [2.8215, 2.8215, 39.410094], [2.8215, 2.8215, 0.0], [-0.0, -0.0, 27.798013], [-0.0, -0.0, 35.5394], [-0.0, -0.0, 43.280787], [2.8215, 2.8215, 27.798013], [2.8215, 2.8215, 35.5394], [2.8215, 2.8215, 43.280787], [2.808075, 0.000904, 25.862667], [2.808075, 0.000904, 33.604054], [2.808075, 0.000904, 41.345441], [5.605757, 2.822831, 25.862667], [5.605757, 2.822831, 33.604054], [5.605757, 2.822831, 41.345441], [2.834925, 5.642096, 21.991973], [2.834925, 5.642096, 29.73336], [2.834925, 5.642096, 37.474747], [2.834925, 5.642096, 45.216134], [0.037243, 2.820169, 29.73336], [0.037243, 2.820169, 37.474747], [0.037243, 2.820169, 45.216134]]}, "structure_after_relaxing_A": {"symbols": ["O", "O", "O", "O", "O", "O", "O", "O", "O", "O", "O", "O", "O", "O", "O", "O", "O", "O", "O", "O", "O", "O", "O", "O", "O", "O", "O", "O", "O", "O", "O", "O", "O", "Nb", "Nb", "Nb", "Nb", "Nb", "Nb", "Nb", "Nb", "Nb", "Nb", "Nb", "K", "K", "K", "K", "K", "K", "K", "K", "K", "K", "K", "O", "O", "O", "O", "O", "O", "O", "O", "O", "O", "O", "O", "O", "O", "O", "O", "O", "O", "O", "O", "O", "O", "O", "O", "O", "O", "O", "O", "O", "O", "O", "O", "O", "O", "O", "O", "O", "O", "O", "Ti", "Ti", "Ti", "Ti", "Ti", "Ti", "Ti", "Ti", "Ti", "Ti", "Ti", "Ti", "Ti", "Sr", "Sr", "Sr", "Pb", "Pb", "Pb", "Sr", "Sr", "Sr", "Sr", "Pb", "Pb", "Pb"], "cell": [[5.643, 0.0, 0.0], [0.0, 5.643, 0.0], [0.0, 0.0, 47.15148]], "positions": [[1.436002, 1.374362, 47.118598], [1.410723, 1.410778, 7.997016], [1.447799, 1.407672, 15.991587], [4.232223, 1.410722, 7.997146], [4.272034, 1.413059, 15.996325], [1.46515, 4.209581, 47.113144], [1.410777, 4.232278, 7.997016], [1.448699, 4.234798, 15.994236], [4.232277, 4.232222, 7.997146], [4.271715, 4.229322, 15.997642], [0.032169, 5.624952, 2.017714], [0.000109, 3e-06, 9.996351], [0.012338, -0.000185, 17.992439], [2.829211, 2.829218, 2.01158], [2.821391, 2.821503, 9.996351], [2.821748, 2.814633, 17.988463], [1.442118, 1.412885, 4.005644], [1.410723, 1.410778, 11.995687], [1.401505, 1.390404, 20.032045], [4.271743, 1.413344, 4.000486], [4.232223, 1.410722, 11.995557], [4.182472, 1.376045, 20.001987], [1.443158, 4.2393, 4.015353], [1.410777, 4.232278, 11.995687], [1.40231, 4.238809, 20.018719], [4.267925, 4.239759, 4.008461], [4.232277, 4.232222, 11.995557], [4.185228, 4.252047, 19.995765], [0.013372, 0.003189, 6.003871], [5.642891, 5.642997, 13.994892], [2.83641, 2.8207, 6.007056], [2.821609, 2.821497, 13.994892], [2.840123, 2.802116, 21.940706], [5.61968, 0.110745, 0.075227], [0.0, 0.0, 7.997081], [5.534199, 5.643159, 15.990853], [2.8215, 2.8215, 7.997081], [2.71124, 2.821183, 15.996008], [5.52551, 0.006139, 4.035084], [0.0, 0.0, 11.995622], [0.086327, 0.017648, 19.994973], [2.699724, 2.829096, 3.978381], [2.8215, 2.8215, 11.995622], [2.910955, 2.842997, 20.003131], [2.79328, 0.024795, 2.008222], [2.821574, 6e-06, 9.996351], [2.815504, 0.004141, 17.977738], [5.601057, 2.856695, 1.995903], [5.642926, 2.821506, 9.996351], [5.639076, 2.824892, 17.993061], [2.79405, 0.002944, 6.01307], [2.821426, 5.642994, 13.994892], [5.617927, 2.824122, 6.012411], [7.4e-05, 2.821494, 13.994892], [0.023313, 2.860596, 22.03557], [1.444686, 1.323089, 23.871132], [1.424603, 1.39687, 31.556846], [1.473909, 1.391331, 39.325789], [4.224223, 1.326556, 23.94532], [4.214669, 1.393126, 31.768094], [4.25246, 1.361077, 39.482836], [4.228568, 1.363016, 47.154386], [1.465586, 4.219063, 23.908664], [1.428331, 4.249874, 31.56932], [1.490155, 4.241578, 39.324871], [4.189548, 4.207418, 23.9909], [4.218397, 4.24613, 31.780568], [4.276096, 4.240637, 39.496684], [4.245798, 4.195736, 47.120315], [0.087365, 5.545891, 25.860589], [0.151615, 0.008432, 33.604054], [0.129609, 5.594139, 41.347847], [2.74385, 2.739844, 25.858339], [2.684405, 2.812428, 33.604054], [2.877767, 2.811986, 41.347493], [1.433596, 1.321829, 27.888921], [1.424603, 1.39687, 35.651261], [1.456576, 1.39155, 43.316501], [4.219388, 1.342689, 27.753674], [4.214669, 1.393126, 35.440013], [4.234011, 1.317937, 43.238806], [1.423088, 4.175758, 27.863976], [1.428331, 4.249874, 35.638787], [1.529914, 4.266032, 43.325705], [4.191597, 4.201762, 27.696798], [4.218397, 4.24613, 35.42754], [4.323479, 4.193113, 43.249574], [5.58717, 5.616728, 21.942346], [5.507485, 5.537419, 29.73109], [5.491385, 5.634568, 37.474747], [0.005806, 5.562748, 45.216387], [2.943981, 2.817584, 29.73757], [2.958595, 2.830572, 37.474747], [2.947442, 2.783874, 45.223947], [0.016929, 0.170513, 23.927282], [0.0, 0.0, 31.668707], [5.529815, 0.024724, 39.412926], [2.811789, 2.954965, 23.953375], [2.8215, 2.8215, 31.668707], [2.691011, 2.831802, 39.40604], [2.769813, 2.937933, 0.072459], [-0.004866, 0.1711, 27.802264], [0.0, 0.0, 35.5394], [5.559257, 0.060729, 43.254005], [2.828617, 2.937062, 27.798217], [2.8215, 2.8215, 35.5394], [2.655992, 2.840936, 43.311316], [2.815232, 0.117593, 25.858676], [2.808075, 0.000904, 33.604054], [2.718745, 0.023803, 41.343006], [-0.012601, 3.092929, 25.825667], [5.605757, 2.822831, 33.604054], [5.375985, 2.918551, 41.349757], [2.875208, 0.051876, 22.069845], [2.835508, 0.064636, 29.741898], [2.834925, 5.642096, 37.474747], [2.757516, 0.067042, 45.225832], [0.029116, 2.984359, 29.735501], [0.037243, 2.820169, 37.474747], [5.435327, 2.990225, 45.200994]]}}, "run_times": ["r²SCAN relaxation of a strained layer in the DFT code, 4 runs (20 atoms): 28 to 43 s each on 16 vCPUs (AMD EPYC, Intel Xeon).", "r²SCAN bands and permittivity of a strained layer in the DFT code, 2 runs (20 atoms): 53 to 108 s each on 16 vCPUs (Intel Xeon).", "r²SCAN, HSE06, dielectric-dependent hybrid and spin–orbit levels of a strained layer in the DFT code, 2 runs (20 atoms): 128 to 169 s each on 16 vCPUs (AMD EPYC, Intel Xeon).", "r²SCAN relaxation of the superlattice (120 atoms): 631 s on 16 vCPUs (Intel Xeon).", "r²SCAN relaxation of the superlattice (120 atoms): 350 s on 16 vCPUs (Intel Xeon)."]}